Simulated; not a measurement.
{"formula": "AgCl", "space_group": "Fm-3m", "property": "the elastic constants, and the bulk, shear and Young's moduli, in a hybrid", "method": {"name": "small strains in a hybrid, starting from the crystal as relaxed in B3LYP", "program": "dft", "run_in": "B3LYP", "as_run": ["The DFT code strained the relaxed crystal in B3LYP. Its stresses are corrected for a coarse k-mesh by runs of r²SCAN."], "in_general": "The crystal is strained slightly along each independent direction, in the hybrid that relaxed it and its own magnetic order. Each cell's atoms are relaxed on a coarse k-mesh, and r²SCAN's change of stress on a fine one corrects for that, except in a magnetic or correlated insulator, or where a strain nearly closes r²SCAN's gap. The moduli are Hill's means at 0 K. The DFT code relaxes the crystal and each strained cell's atoms, and gives the stresses. Our own scripts combine them and fit the constants."}, "notes": ["The DFT code strained the relaxed crystal in B3LYP. Its stresses are corrected for a coarse k-mesh by runs of r²SCAN."], "values": {"bulk_modulus_in_GPa": 37, "shear_modulus_in_GPa": 8, "Young's_modulus_in_GPa": 21}, "structure": {"cell": {"a": 5.718}, "sites": [["Ag", "4a", 0, 0, 0], ["Cl", "4b", 0.5, 0.5, 0.5]], "relaxed_in": "B3LYP", "starting_structure": "a measured one from the Crystallography Open Database"}, "notes_on_the_results": {"notes": ["Elastic constants in GPa (atoms relaxed under strains of about 1%): C₁₁ = 45.1, C₁₂ = 33.4, C₄₄ = 9.1.", "A polycrystal, by Hill's mean: bulk modulus 37.3 GPa, shear modulus 7.6 GPa, Young's modulus 21.4 GPa, Poisson's ratio 0.40.", "Held at the hybrid's lattice and not its own, and with its atoms relaxed, r²SCAN gives a bulk modulus of 30.3 GPa and a shear modulus of 5.2 GPa."]}, "run_times": {"this_calculation": ["r²SCAN relaxation in a fixed cell for the elastic constants, 3 runs (2 atoms, 7×7×7 k-mesh, 1 step): 3 to 6 s each on 4 vCPUs (AMD EPYC), summing to 14 s.", "B3LYP relaxation in a fixed cell for the elastic constants, 2 runs (2 atoms, 5×5×5 k-mesh, 1 step): 6 to 7 s each on 16 vCPUs (AMD EPYC).", "r²SCAN single point for the elastic constants, 4 runs (2 atoms): from 2 s (5×5×5 k-mesh) to 3 s (7×7×7 k-mesh) on 4 vCPUs (AMD EPYC), summing to 10 s.", "Together these used 5.1 vCPU-minutes."]}}